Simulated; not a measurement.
{"formula": "Ba2Au4AlGe3", "space_group": "P-4m2", "property": "plasma frequency and Fermi velocity", "method": {"name": "r²SCAN", "program": "The DFT code and BoltzTraP2 26.3.1", "known_error": "In our tests on 28 metals, its plasma frequencies missed the measured ones by 13% in the median and were mostly too high, most of all in the magnets Fe and FeSn, at 1.7 and 2.6 times the measured."}, "notes": ["BoltzTraP2 interpolated the bands from 228 irreducible k-points. The sums over the Fermi surface are at 300 K, without spin–orbit coupling. The plasma frequency is Drude's, unscreened. All electrons are taken to have one mean free path λ, which isn't calculated. Correlations that make electrons heavier are left out."], "structure": {"cell": {"a": 4.578, "c": 10.799}, "sites": [["Ba", "2g", 0, 0.5, 0.2455], ["Au", "1a", 0, 0, 0], ["Au", "1b", 0.5, 0.5, 0], ["Au", "2g", 0, 0.5, 0.6221], ["Al", "1c", 0.5, 0.5, 0.5], ["Ge", "1d", 0, 0, 0.5], ["Ge", "2g", 0, 0.5, 0.8712]], "relaxed_in": "r²SCAN", "starting_structure": "a calculated one from the Alexandria database"}, "values": {"plasma_frequency_eV": 4.6, "rms_fermi_velocity_1e5_m_per_s": 6.67, "resistivity_times_mean_free_path_1e-16_ohm_m2": 15.9, "lowest_plasma_frequency_eV": 3.6, "highest_plasma_frequency_eV": 5.02, "resistivity_times_mean_free_path_along_best_axis_1e-16_ohm_m2": 13.5, "resistivity_times_mean_free_path_along_worst_axis_1e-16_ohm_m2": 24.6}, "ground_state": {"method": "r²SCAN", "program": "dft", "energy_above_hull_meV_per_atom": 44, "magnetic_order": "none"}, "notes_on_the_results": {"notes": ["The plasma frequency is 5.02 eV in the ab plane and 3.60 along c, with a root mean square of 4.60. On their own k-mesh, these sums have 0.41 states per eV and atom at the Fermi level.", "The resistivity times λ is 13.5 × 10⁻¹⁶ Ω m² in the ab plane and 24.6 along c, with a harmonic mean of 15.9."]}, "run_times": {"this_property": ["r²SCAN single point with band energies (10 atoms, 196 k-points, bands at 40 k-points): 28 s on 4 vCPUs (AMD EPYC).", "r²SCAN single point with band energies, 4 runs (10 atoms, 196 k-points): from 17 s (bands at 105 k-points) to 37 s (bands at 320 k-points) on 16 vCPUs (AMD EPYC), summing to 2.0 min.", "BoltzTraP2, band interpolation and Boltzmann transport, 3 runs (10 atoms): from 5 s (5 bands, 40 irreducible k-points) to 8 s (6 bands, 228 irreducible k-points) on 4 vCPUs (AMD EPYC), summing to 20 s.", "Together these used 35 vCPU-minutes."]}}